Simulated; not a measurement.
{"title": "Diffusion of Ag through TiN, by N vacancies", "series": ["Ag in conducting nitrides, on a non-metal's site", "Guests in TiN, on the N site"], "method": "Plane-wave PAW DFT in our DFT code, in a neutral periodic cell of the ideal crystal, of fixed size, at 0 K, with no zero-point energy or spin–orbit coupling. The learned potentials PET-MAD-S 1.6 and PET-OMat-S 1.0 proposed starting structures, and give none of the values. r²SCAN relaxed them with quicker settings: a 2×2×2 k-mesh, a smearing of 0.2 eV, coarser grids, larger cores for a host's late metals, and plane waves that fade out around 390 eV. r²SCAN's energies are single points at those structures, on a 6×6×6 mesh (interpolated from a coarser one) with that cutoff at 510 eV and a search for lower electronic and magnetic states, and are extrapolated from a smearing of 0.1 eV to none. PBEsol, RPBE and optB86b-vdW gave single points on the coarse mesh, with spin only where r²SCAN has moments and with those structures stretched to each one's own lattice, and take r²SCAN's correction for the mesh. HSE06 did likewise at r²SCAN's lattice, for r²SCAN's lowest form and highest saddle alone, though a hybrid on so coarse a mesh is unreliable in a conductor.", "search": "As the barrier was high, each potential led a search of its own. In the one that is kept, the potential found 3 forms and tried 26 paths between them. Over both, r²SCAN made 8 relaxations, screened the saddles that could matter by single points, and made 8 climbing-image elastic bands, from bent starts. No saddle's vibrations were calculated. The search allows one vacancy, within 5.4 Å of the guest, and at most one host atom on a wrong site, so it leaves out clusters of vacancies. This is diffusion through the perfect lattice, while in a real film grain boundaries are often much faster.", "definitions": "The migration barrier is the highest saddle of the lowest path found on which the guest can travel without end, over the defect's lowest form. The pair has to travel as a whole, so the vacancy must also get round the guest, or leave it and come back. A binding energy is positive where the two attract. The activation energies are the highest saddle over the lone guest on its site, with and without the cost of making the vacancy, and hold at low temperature while few guests are paired. But where a vacancy costs less than the binding energy, most guests on these sites are paired in equilibrium, so the one with equilibrium vacancies counts from the pair, and equals the migration barrier. Clusters aren't allowed for. A guest that prefers another sort of site has to pay that difference too. A removed host atom goes to a reservoir at either of two limits. Each is where the host meets that pure element (hexagonal close-packed Ti; N₂ gas) or, if that comes first, where the other element's vacancies cost nothing. Each method has its own limits, which are named as in r²SCAN. These are outer bounds, which ignore antisites, the host's other compounds and any that the guest would form. A relaxation volume is by how much the defect would swell a free crystal, and directions are on the conventional cell's three axes.", "known_errors": "Against measurements, the main method's activation energies with equilibrium vacancies, taken at a pure element's chemical potential or midway between the two and not at these records' narrower limits, were 51% off on average (2.25 eV, and at worst 101% too high, for Mo in MoSi₂) for 10 cases in TiC, ZrC, NbC, NiAl, MoSi₂, TiSi₂, CoSi₂ and TiN, and 9 were too high. That misses our mark for the values. The other functionals erred alike. The cell's size and the search's limits explain a part. The rest, which wasn't tested, is probably that real samples are off stoichiometry, and diffuse by clusters of defects or along boundaries. So diffusion in a real film may be many decades faster. The barrier wasn't checked apart from the other terms. In tests, a final mesh 1.6 times as dense moved 9 barriers by 0.01 eV on average (0.4% of their size, and 0.03 eV at most), and 21 vacancies' formation energies by 0.03 eV on average (1.4% of their size, and 0.13 eV at most). Cells of twice the size moved 14 barriers by 0.09 eV on average (3.0% of their size, and 0.39 eV at most), and 12 vacancies' formation energies by 0.07 eV on average (2.3% of their size, and 0.29 eV at most). VASP in our DFT code's place moved 7 barriers by 0.01 eV on average (0.3% of their size, and 0.02 eV at most), and 4 vacancies' formation energies by 0.01 eV on average (0.3% of their size, and 0.02 eV at most). The search can miss a lower path or form. Of 53 routes that a test searched again, twice as hard and with other potentials, 4 ended with a saddle or a resting form over 0.1 eV lower, and 2 with one that much higher, by up to 23% of the barrier. Binding energies are less sure in proportion. The denser mesh moved 7 of them by 0.03 eV on average (9% of their size, and 0.06 eV at most), and the larger cells moved 10 by 0.04 eV (10%, and 0.14 eV at most).", "host": {"name": "TiN", "structure": "rock salt", "space_group": "Fm-3m (225)", "r²SCAN lattice constants, Å": [4.232, 4.232, 4.232], "r²SCAN bulk modulus, GPa": 296, "supercell": "128 sites, at least 11.97 Å from their images", "formation energy, eV per atom": {"r²SCAN": -1.95, "PBEsol": -1.93, "RPBE": -1.52, "optB86b-vdW": -1.94}, "r²SCAN mean Bader charges, e": {"Ti": 1.83, "N": -1.83}, "r²SCAN chemical potentials, in eV from the pure elements'": {"Ti-rich (where N vacancies cost nothing)": {"Ti": -0.89, "N": -3.01}, "N-rich (where Ti vacancies cost nothing)": {"Ti": -3.11, "N": -0.8}}}, "values": {"migration barrier, eV": {"r²SCAN": 3.54, "PBEsol": 3.45, "RPBE": 3.14, "optB86b-vdW": 3.46, "HSE06": 3.31}, "vacancy's formation energy, eV": {"against pure N": {"r²SCAN": 3.01, "PBEsol": 2.77, "RPBE": 2.05, "optB86b-vdW": 2.93}, "Ti-rich (where N vacancies cost nothing)": {"r²SCAN": 0.0, "PBEsol": 0.0, "RPBE": 0.0, "optB86b-vdW": 0.0}, "N-rich (where Ti vacancies cost nothing)": {"r²SCAN": 2.22, "PBEsol": 2.54, "RPBE": 1.76, "optB86b-vdW": 2.52}}, "activation energy with equilibrium vacancies, eV": {"Ti-rich (where N vacancies cost nothing)": {"r²SCAN": 3.54, "PBEsol": 3.45, "RPBE": 3.14, "optB86b-vdW": 3.46}, "N-rich (where Ti vacancies cost nothing)": {"r²SCAN": 5.71, "PBEsol": 5.94, "RPBE": 4.87, "optB86b-vdW": 5.94}}, "binding energy of the lowest pair, eV": {"r²SCAN": 0.04, "PBEsol": 0.04, "RPBE": 0.04, "optB86b-vdW": 0.04}, "activation energy at a fixed concentration of vacancies, eV": {"r²SCAN": 3.49, "PBEsol": 3.4, "RPBE": 3.11, "optB86b-vdW": 3.43}, "r²SCAN binding energy of a pair 5.18 Å apart, eV": 0.04, "the path's highest hop that moves the guest": {"in which": "the guest moves 2.72 Å", "its top over the lowest pair, eV": {"r²SCAN": 1.9, "PBEsol": 2.0, "RPBE": 1.8, "optB86b-vdW": 2.01}}, "directions": "That barrier is for travel in all three dimensions.", "agreement": "r²SCAN, PBEsol, RPBE and optB86b-vdW put the migration barrier from 3.14 to 3.54 eV, a spread of 11% of r²SCAN's value."}, "rates": {"about": "Each is log₁₀ of a rate in s⁻¹, as ν exp(−E/kT) with that functional's energy. ν is 12 THz, the frequency in a sine-shaped well of the limiting hop's r²SCAN height, length and mass. That leaves out the entropy and the number of equivalent hops, which can add two or more decades, and an error of 0.1 eV is 0.75 decades at 400 °C.", "one pair's passages over the highest saddle": {"100 °C": {"r²SCAN": -34.7, "PBEsol": -33.5, "RPBE": -29.4, "optB86b-vdW": -33.7}, "400 °C": {"r²SCAN": -13.4, "PBEsol": -12.7, "RPBE": -10.5, "optB86b-vdW": -12.9}, "800 °C": {"r²SCAN": -3.5, "PBEsol": -3.1, "RPBE": -1.7, "optB86b-vdW": -3.2}}}, "the lowest form, in r²SCAN": {"form": "The guest is on a site of N, 0.01 Å from its centre. Empty site: N (5.2 Å from the guest).", "guest's nearest atoms' distances, Å": {"Ti": [2.38, 2.38, 2.39, 2.39, 2.39, 2.39], "N": [2.99, 3.0, 3.0, 3.0, 3.0, 3.01, 3.01, 3.01, 3.01, 3.01, 3.01, 3.01]}, "guest's moment, μB": 0.0, "relaxation volume, Å³": 14.9, "atoms around the guest (x y z from it, Å)": "Ti -2.38 0.00 -0.01; Ti 0.01 -2.38 0.00; Ti 0.02 0.02 -2.39; Ti 0.03 0.03 2.39; Ti 0.00 2.39 0.00; Ti 2.39 0.00 0.00; N -2.12 -2.12 0.00; N -2.12 0.01 2.12; N 0.01 -2.12 2.12; N -2.12 0.00 -2.13; N 0.00 -2.12 -2.13; N -2.12 2.13 0.00; N 2.13 -2.12 0.00; N 2.13 2.13 -0.01; N 0.01 2.13 2.13; N 2.13 0.01 2.13; N 0.00 2.13 -2.13; N 2.13 0.00 -2.13"}, "the highest saddle, in r²SCAN": {"on a hop in which": "an atom of N moves 2.99 Å", "that atom's nearest atoms' distances, Å": {"Ti": [1.86, 1.87, 2.19, 2.19], "Ag": [2.11], "N": [2.4]}, "guest's nearest atoms' distances, Å": {"N": [2.11], "Ti": [2.36, 2.36, 2.36, 2.4, 2.4, 2.44]}, "guest's Bader charge, e": -0.6, "guest's Bader volume, Å³": 15.6, "guest's moment, μB": 0.0, "relaxation volume, Å³": 20.7, "atoms around the guest (x y z from it, Å)": "N 1.03 1.53 1.03; Ti -2.36 -0.01 0.04; Ti 0.04 -0.01 -2.36; Ti 0.04 -2.36 0.04; Ti 0.14 0.06 2.40; Ti 2.40 0.06 0.14; Ti -0.12 2.44 -0.12; N -2.09 0.01 -2.09; N -2.09 -2.11 0.04; N 0.04 -2.11 -2.09; N -2.05 0.04 2.16; N 2.16 0.04 -2.05; N 0.05 -2.07 2.18; N 2.18 -2.07 0.05; N -2.11 2.16 0.03; N 0.03 2.16 -2.11; N 2.29 -0.08 2.28"}, "path": {"about": "Energies here are r²SCAN's with the quicker settings, over form A, which is the lowest with the final ones. These hops can be repeated without end, and each round advances the guest by 1.5 Å along [1 -1 0] on average.", "forms": {"A": {"energy, eV": 0.0, "form": "The guest is on a site of N, 0.01 Å from its centre. Empty site: N (5.2 Å from the guest)."}, "B": {"energy, eV": 0.07, "form": "The guest is on a site of N, 0.14 Å from its centre. Empty site: N (2.9 Å from the guest)."}}, "hops": [{"from": "B", "to": "B", "in which": "an atom of N moves 2.99 Å", "top, eV": 3.57}, {"from": "B", "to": "B", "in which": "the guest moves 2.72 Å", "top, eV": 1.92}]}, "run_times": ["r²SCAN relaxation of the perfect supercell, in our DFT code (128 atoms): 56 s on 16 vCPUs (AMD EPYC).", "r²SCAN single points at the full cutoff, on the fine mesh with a search for lower electronic states, and on the coarse mesh, in our DFT code, 3 runs (127 to 128 atoms): 344 to 1,177 s each on 32 vCPUs (AMD EPYC, Intel Xeon).", "single points in PBEsol, RPBE, optB86b-vdW, in our DFT code, 3 runs (127 to 128 atoms): 116 to 254 s each on 8 vCPUs (AMD EPYC).", "relaxations of a reference crystal or molecule in each functional, in our DFT code, 8 runs (1 to 2 atoms): 6 to 14 s each on 8 vCPUs (AMD EPYC).", "a search for forms and paths with the learned potential PET-OMat-S 1.0, which only proposes structures (127 atoms): 435 s on 8 vCPUs (AMD EPYC).", "a stretch of the search for the lowest path, which is many r²SCAN relaxations and elastic bands, in our DFT code (127 atoms): 1,218 s on 16 vCPUs (AMD EPYC).", "a search for forms and paths with the learned potential PET-MAD-S 1.6, which only proposes structures (127 atoms): 762 s on 8 vCPUs (AMD EPYC).", "a stretch of the search for the lowest path, which is many r²SCAN relaxations and elastic bands, in our DFT code (127 atoms): 88 s on one H100.", "r²SCAN single points at the full cutoff, on the fine mesh with a search for lower electronic states, and on the coarse mesh, in our DFT code, 5 runs (127 atoms): 32 to 52 s each on one H100.", "single points in PBEsol, RPBE, optB86b-vdW, in our DFT code (127 atoms): 44 s on one H100.", "single points in HSE06, in our DFT code (127 atoms): 53 s on one H100.", "a search for single sites' forms with the learned potential PET-OMat-S 1.0, which only proposes structures, 2 runs (127 to 128 atoms): 99 to 340 s each on 4 vCPUs (AMD EPYC).", "r²SCAN relaxations of one site, in our DFT code, 2 runs (127 to 128 atoms): 56 to 116 s each on 8 vCPUs (AMD EPYC)."]}